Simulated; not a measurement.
{"material": "amorphous Cr₅₀Al₂₅C₂₅", "nominal_atomic_percent": {"Al": 25.0, "C": 25.0, "Cr": 50.0}, "how_its_cells_were_made": "The learned potential PET-MAD-S 1.6 cooled 6 melts of about 96 atoms (starting temperature 2600 to 2800 K) at 70 to 78 K/ps, with its pressure corrected to DFT's, to 45% of their starting temperature, and then to 300 K in a few ps. VASP, in r²SCAN at one k-point, without spin, then relaxed each glass's atoms and volume at 0 K. So fast a quench leaves more disorder than a real glass has, and the composition may really crystallise or unmix.", "cell": "Number 3 of 6. One cell's values scatter about the glass's.", "atoms_in_the_cell": {"Al": 24, "C": 24, "Cr": 48}, "structure": {"method": "A learned potential's quench, relaxed in r²SCAN by VASP.", "cubic_cell_side_angstrom": 10.15, "positions_angstrom": {"Al": [[7.72, 4.14, 7.95], [8.18, 8.71, 1.52], [5.96, 2.31, 9.02], [2.17, 4.67, 1.07], [3.58, 4.13, 6.58], [2.97, 8.63, 0.51], [5.58, 7.81, 1.12], [0.15, 0.95, 7.07], [0.69, 7.83, 1.55], [2.11, 2.11, 8.45], [1.74, 9.72, 8.7], [7.82, 1.35, 6.72], [5.78, 3.03, 6.29], [8.98, 6.03, 1.94], [2.06, 1.11, 0.68], [1.69, 2.75, 5.96], [6.92, 9.33, 5.37], [3.08, 4.49, 3.86], [8.51, 1.28, 1.68], [4.97, 4.73, 1.41], [7.05, 5.82, 0.18], [5.04, 0.53, 6.89], [7.2, 1.7, 4.14], [3.78, 1.82, 4.82]], "C": [[9.44, 8.87, 3.13], [7.95, 6.18, 8.47], [5.48, 6.31, 7.09], [9.05, 4.28, 6.4], [8.03, 9.7, 9.71], [0.09, 8.58, 8.47], [7.19, 3.47, 3.05], [0.6, 9.56, 5.74], [0.73, 4.12, 4.34], [3.59, 4.72, 8.63], [4.74, 1.61, 0.46], [3.2, 8.38, 6.24], [1.84, 7.31, 3.23], [0.28, 4.34, 1.6], [2.31, 0.92, 2.71], [5.21, 1.41, 3.34], [8.89, 3.37, 9.45], [7.22, 6.02, 4.73], [9.73, 1.65, 3.46], [1.45, 6.22, 7.5], [4.81, 5.59, 3.33], [9.27, 7.2, 5.76], [5.32, 8.99, 9.36], [4.53, 8.58, 2.84]], "Cr": [[3.5, 6.76, 2.27], [6.17, 2.19, 1.64], [5.08, 7.95, 6.23], [1.0, 5.56, 3.05], [1.39, 0.76, 4.5], [7.38, 6.75, 6.51], [9.95, 9.93, 10.09], [1.32, 7.14, 9.2], [2.56, 9.08, 3.03], [1.33, 2.74, 2.95], [6.0, 7.29, 8.67], [0.34, 2.92, 0.3], [5.65, 7.42, 3.92], [9.19, 0.09, 4.58], [1.46, 5.33, 5.78], [6.95, 9.32, 8.07], [2.51, 0.13, 6.42], [1.67, 4.67, 8.62], [4.22, 0.29, 1.96], [9.11, 8.78, 6.81], [5.37, 5.49, 5.33], [9.68, 6.08, 7.39], [5.39, 4.78, 8.23], [3.43, 6.39, 7.4], [6.25, 9.84, 2.82], [6.31, 0.12, 0.35], [3.75, 3.24, 9.96], [7.86, 3.66, 1.04], [9.32, 5.55, 4.78], [4.14, 9.45, 4.67], [6.83, 5.35, 3.0], [8.74, 7.77, 9.35], [9.48, 5.24, 9.65], [4.1, 0.38, 9.31], [3.75, 8.47, 8.24], [9.68, 2.79, 5.17], [0.44, 8.03, 4.47], [0.38, 0.13, 2.3], [3.67, 6.27, 9.99], [1.39, 8.05, 6.85], [8.16, 7.66, 3.98], [9.17, 3.59, 2.94], [3.67, 2.52, 2.16], [5.32, 3.44, 3.68], [8.4, 1.46, 9.24], [2.95, 6.93, 4.84], [10.03, 3.35, 7.79], [7.57, 4.03, 5.05]]}}, "density": {"method": "The volume that VASP's r²SCAN gave after the learned potential's quench.", "known_error": "Against 31 measured amorphous metals it was 3% high on average, and its root-mean-square error in a change was 9%.", "g_per_cm3": 5.45}, "resistivity": {"method": "Calculated by the Kubo–Greenwood formula, in r²SCAN without spin, by our plane-wave PAW DFT code, at 500 eV on a shifted 3×3×3 mesh. The formula's delta function is broadened to a half-width of 0.1 eV at 1/e of its height. The conductivity is averaged over the axes. The structure is VASP's relaxed one, with no thermal motion, so the temperature enters only by the Fermi function. Spin–orbit coupling, localisation beyond the cell, and a real sample's impurities, voids and surfaces are left out.", "known_error": "It narrowly missed our bar on 93 measured amorphous metals with under 40% of Mn, Fe and Co. It was about 10% low on average, and the root-mean-square error of the logarithm was 26% (32% among films), against 53% for one constant. By a split made afterwards, the 71 that are based on transition metals give 21% against 28%, with 83% of clearly different pairs in the right order, where our bar is 85%. All ten that measure over 300 µΩ cm came out at 0.4 to 0.7 of that. Only one of the 93 held nitrogen, and none was a boride or phosphide of an early transition metal.", "at_300_k_microohm_cm": 216.0, "at_other_broadenings_microohm_cm": {"0.05 eV": 220.0, "0.2 eV": 206.0, "0.4 eV": 188.0}, "notes_on_the_results": {"cautions": ["The ten checked alloys that were calculated at over 200 µΩ cm came out at 0.5 to 1.4 of their measured values, and mostly too low."]}}, "density_of_states": {"method": "Our sums over the same levels, in r²SCAN without spin, by our plane-wave PAW DFT code, each broadened by exp(−x²/s²) with s = 0.15 eV, and counting both spins.", "known_error": "It wasn't checked against measurements. A measured Sommerfeld coefficient is larger than the bare one, by the electrons' coupling to vibrations and spins.", "at_the_fermi_level_per_ev_and_atom": 0.66}, "run_times": ["r²SCAN ground state and Kubo–Greenwood sums in our DFT code (96 atoms): 115 s on 16 vCPUs (AMD EPYC)."]}